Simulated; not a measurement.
{"formula": "CsRbWS4", "space_group": "P2_1/m", "property": "lattice thermal conductivity", "of": {"temperature_K": 300}, "method": {"name": "the phonons' Boltzmann equation with three-phonon, four-phonon and isotope scattering, and wave-like tunnelling between branches, on forces from r²SCAN+rVV10", "program": "The DFT code, phono3py 4.13 and FourPhonon 1.3, with our own scripts for the force constants", "known_error": "In our test of r²SCAN near 300 K on 7 crystals with such strongly damped phonons, it was typically a factor of 1.4 from the measured value, and mostly too low."}, "notes": ["Cs and Rb are ordered here on sites with like surroundings, over which a real sample may mix them at random. The conductivity is the ordered model's. Scattering by disorder is left out, so the disordered alloy's may be several times lower, above all where it mixes unlike masses.", "The conductivity is a mean over directions, for the perfect lattice as it is at 0 K, whether or not that survives to this temperature.", "The force constants were fitted to the forces in 100 randomly displaced supercells, with Born charges found by perturbation theory with r²SCAN.", "The strongest bonds set the cubic forces' share, which says little of a loosely held atom.", "The carriers' medians are weighted by the heat that each mode carries, and that of the free path needn't be the product of the other two. These medians follow whichever modes still carry the heat, so more scattering can raise them.", "Branches are counted from the lowest at each wavevector.", "The phonons' mesh has 567 wavevectors, and a listed mode's share of the heat is that of all its equivalent wavevectors together. The modes nearest Γ also stand for the longer waves that the mesh misses, so their shares, and those of the lowest frequencies, depend on the mesh. The four-phonon rates are sampled at random, so the lifetime and share of a mode that is scattered mostly that way can be far off.", "Tunnelling between branches is in the conductivity, and is left out of the shares of the heat and of the medians.", "An element's sites are numbered in the order in which the structure lists them.", "Wavevectors q are in the reciprocal axes of the conventional cell.", "The values leave out spin–orbit coupling.", "The remaining notes are on the crystal's structure and ground state.", "The gap in r²SCAN+rVV10 is typically 20 to 30% too narrow, by our tests."], "caution": "Some of these results are doubtful; see the notes after them.", "values": {"conductivity_W_per_m_K": 0.49, "conductivity_by_axis_W_per_m_K": {"a": 0.43, "b": 0.62, "c": 0.42}, "principal_conductivities_W_per_m_K": [0.41, 0.44, 0.62], "isotopically_pure_conductivity_W_per_m_K": 0.49, "conductivity_in_100_nm_grains_W_per_m_K": 0.43, "conductivity_by_axis_within_one_100_nm_grain_W_per_m_K": {"a": 0.38, "b": 0.56, "c": 0.36}, "frequency_below_which_heat_is_carried_in_100_nm_grains_cm-1": {"50%": 26, "90%": 59}, "percent_of_heat_by_the_lowest_three_branches_in_100_nm_grains": 70, "lattice_thermal_diffusivity_mm2_per_s": 0.41, "isochoric_heat_capacity_MJ_per_m3_K": 1.2, "heat_carriers": {"median_free_path_nm": 8.8, "median_speed_km_per_s": 1.4, "median_lifetime_ps": 5.7, "percent_of_heat_capacity_that_carries_half_the_heat": 1.1}, "frequency_below_which_heat_is_carried_cm-1": {"50%": 23, "90%": 55}, "percent_of_heat_by_frequency_cm-1": {"0 to 10": 11, "10 to 20": 32, "20 to 30": 23, "30 to 40": 15, "40 to 50": 6, "50 to 60": 4, "60 to 70": 2, "70 to 80": 2, "80 to 90": 0, "over 90": 5}, "percent_of_heat_by_branch": {"1": 25, "2": 26, "3": 23, "4": 6, "5": 4, "6": 3, "7 to 42": 13}, "modes_that_carry_the_most_heat": [{"branch": 3, "at": "q = (0, 1/9, 1/7)", "equivalent_wavevectors": 4, "frequency_cm-1": 19, "speed_km_per_s": 2.5, "lifetime_ps": 13, "percent_of_heat": 2.2}, {"branch": 3, "at": "q = (1/9, 0, −1/9)", "equivalent_wavevectors": 2, "frequency_cm-1": 17, "speed_km_per_s": 2.8, "lifetime_ps": 16, "percent_of_heat": 2.1}, {"branch": 1, "at": "q = (0, 0, 1/7)", "equivalent_wavevectors": 2, "frequency_cm-1": 7, "speed_km_per_s": 1.8, "lifetime_ps": 38, "percent_of_heat": 1.8}, {"branch": 3, "at": "q = (1/9, 1/9, −1/9)", "equivalent_wavevectors": 4, "frequency_cm-1": 20, "speed_km_per_s": 2.4, "lifetime_ps": 11, "percent_of_heat": 1.8}, {"branch": 2, "at": "q = (0, 0, 1/7)", "equivalent_wavevectors": 2, "frequency_cm-1": 7, "speed_km_per_s": 1.3, "lifetime_ps": 70, "percent_of_heat": 1.7}, {"branch": 3, "at": "q = (0, 1/9, 0)", "equivalent_wavevectors": 2, "frequency_cm-1": 16, "speed_km_per_s": 3.0, "lifetime_ps": 12, "percent_of_heat": 1.7}, {"branch": 3, "at": "q = (0, 0, 1/7)", "equivalent_wavevectors": 2, "frequency_cm-1": 14, "speed_km_per_s": 2.8, "lifetime_ps": 15, "percent_of_heat": 1.7}, {"branch": 1, "at": "q = (1/9, 1/9, 2/63)", "equivalent_wavevectors": 4, "frequency_cm-1": 13, "speed_km_per_s": 1.8, "lifetime_ps": 16, "percent_of_heat": 1.4}], "heat_capacity_weighted_anharmonic_linewidth_percent_of_frequency": 5.8, "that_linewidth_without_four_phonon_scattering_percent": 3.3, "cubic_forces_at_classical_thermal_displacements_percent_of_harmonic": 18, "four_phonon_percent_of_heat_carrying_phonons_scattering": 17, "tunnelling_percent_of_conductivity": 21}, "structure": {"cell": {"a": 6.677, "b": 7.062, "c": 10.007, "beta": 111.05}, "sites": [["Cs", "2e", 0.1163, 0.25, 0.3883], ["Rb", "2e", 0.2972, 0.25, 0.9892], ["W", "2e", 0.6596, 0.25, 0.7727], ["S", "2e", 0.8137, 0.25, 0.0086], ["S", "2e", 0.9044, 0.25, 0.674], ["S", "4f", 0.4567, -0.001, 0.7049]], "relaxed_in": "r²SCAN+rVV10", "starting_structure": "a calculated one from the Alexandria database"}, "ground_state": {"method": "r²SCAN+rVV10", "program": "dft", "energy_above_hull_meV_per_atom": 5, "magnetic_order": "none"}, "notes_on_the_results": {"notes": ["The direction of the lowest principal value lies 21° from the normal to a and b.", "The conductivity would be 22% higher without four-phonon scattering, and unchanged in the relaxation-time approximation.", "Our own correction for the longest sound waves, which phono3py's mesh samples poorly, gives 10% of the conductivity.", "The grains' walls are taken to scatter every phonon. The conductivity in grains includes 0.10 W/(m K) of tunnelling, which was calculated again with the walls' scattering added to the modes' widths. The values by axis within one grain include tunnelling.", "Tunnelling isn't calculated again for the mean values without four-phonon scattering and with one isotope of each element, but is held at 0.10 W/(m K).", "By the fitted force constants, the lowest optical mode at Γ is 32 cm⁻¹, moving the atoms mostly along b, with 44% of its kinetic energy on W, 29% on S (13% on S3 and 11% on S1), 15% on Cs and 13% on Rb; and the lowest mode of the waves that double the cell, at q = (1/2, 0, 1/2), is 19 cm⁻¹, moving the atoms mostly along b, with 40% of its kinetic energy on W, 29% on S (13% on S3 and 10% on S1), 20% on Cs and 12% on Rb. Under 40 cm⁻¹ the fit can be off by tens of cm⁻¹, and can hide a weak instability. A mode can be low because its atoms are heavy, so these shares needn't show which atom is held most loosely.", "At 300 K its phonons are strongly damped. Heat then also shifts their frequencies, which is left out, and can change the value by a third or more.", "A separate calculation of its harmonic spectrum, by frozen waves, found no imaginary mode at its own wavevectors."]}, "run_times": {"this_property": ["Drawing of randomly displaced supercells: 1 s on 4 vCPUs (Intel Xeon).", "r²SCAN+rVV10 single point, 104 runs: from 6 s (42 atoms, 6 k-points) to 54 s (70 atoms, 2×2×2 k-mesh) on 16 vCPUs, summing to 35 min.", "r²SCAN DFPT permittivity and Born charges with their ground state (14 atoms, 36 k-points, further k-points of its own for the field's response): 63 s on 16 vCPUs (Intel Xeon).", "phono3py and FourPhonon, phonon Boltzmann transport with three-phonon scattering and randomly sampled four-phonon processes, after a fit of force constants to given forces (14 atoms, 567 three-phonon q-points): 6.6 min on 16 vCPUs (AMD EPYC).", "Together these used 11 vCPU-hours."]}}